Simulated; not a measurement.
{"material": "Sn(100) on LiTaO₃(10−10) (lithium niobate structure)", "family": "metal films on oxides and halides", "design": {"metal": "Sn(100)", "substrate": "LiTaO3(10-10)"}, "interface": "Sn(100) on LiTaO₃(10−10) (lithium niobate structure)", "metal_structure": "β-tin", "model": "A clean film on a clean face, at 0 K. It is strained to a common cell with at least six of its atoms to a layer, and never to a smaller one or a multiple of that, even where the two lattices match, so it usually meets the face at many different sites. The work of adhesion is the work to part them, or twice the metal's surface energy if that is less. The contact angle follows from it by the Young–Dupré equation.", "method": "r²SCAN+rVV10 with PAW at 450 eV, in the DFT code. The learned potential PET-MAD searched for the face's reconstruction and the film's placing, and DFT relaxed the lowest that it found, with the ceramic's lower half held and the film's outer layers rigid. There is no dipole correction. Each material's crystal and surface energy, and an insulator's band edges, were calculated once beforehand, and aren't among this design's timed runs.", "check_against_measurements": {"summary": "The work of adhesion was compared with published wetting, mostly read at second hand (Harding 1970, Ogino 1973, Li 1992, Gladkikh 2015, and others). Nearly all is of liquid drops, whose works were divided by 0.78, the median ratio of the liquids' measured tensions to the calculated surface energies. On 46 pairs, changes were 0.73 J/m² off, against 0.84 for predicting none, but changes of substrate alone were no better than predicting none, and Fe, Co and Ni on silica came out about 1 J/m² too low. So the least change is supported only for a change of metal. A single contact angle, fitted to all pairs, does better, at 0.60. Pairs that reacted in the laboratory were left out, though some are allowed here, such as Ti on MgO. The angle was not scored, and the height and the barrier are unchecked. Three pairs that were found later, on Y₂O₃ and BaTiO₃, were missed by 0.4 to 0.6 J/m², and leave those figures nearly as they are. Only 16 of the listed crystals were compared, so the rest are unchecked, as are films of Sb, Bi and compounds.", "properties": {"work of adhesion": {"bar": "missed, with an error in a change of 0.73 J/m² where at most 0.45 was allowed, and 73% of signs right where 80% were needed", "least_change_taken_as_resolved": "0.8 J/m²"}}, "failed": {"a work of adhesion's change between two substrates": "an error in a change of 0.68 J/m², against a bar of 0.45 and 0.60 for predicting no change"}}, "warnings": ["There is no Hubbard U, and no spin unless the metal is a magnet, so electrons that pass to the oxide's cations are poorly described.", "To fit the cell, the film is strained by over 7% in one direction, far more than a thick film would hold. The work to part is that strained film's, while the metal's surface energy, which sets the contact angle and caps the work of adhesion, is the unstrained one."], "work_of_adhesion_J_per_m2": 0.44, "work_to_part_J_per_m2": 0.44, "work_to_part_before_sides_relax_J_per_m2": 0.69, "work_to_part_by_PET_MAD_J_per_m2": 0.12, "contact_angle_degrees": 105, "metal_surface_energy_J_per_m2": 0.59, "ceramic_surface_energy_mean_of_both_faces_J_per_m2": 1.66, "first_layer_above_highest_ceramic_atom_angstrom": 2.09, "first_layer_to_nearest_ceramic_atom": {"Sn–O": {"least_angstrom": 2.26, "mean_angstrom": 3.13}, "Sn–Li": {"least_angstrom": 3.2, "mean_angstrom": 3.86}, "Sn–Ta": {"least_angstrom": 3.27, "mean_angstrom": 3.97}}, "in_the_top_angstrom_of_a_cell_of_the_bare_face": "4 O and 2 Li", "area_angstrom2": 140.8, "film_principal_strains": [0.0419, -0.0874], "angle_as_laid_between_film_shortest_in_plane_bond_and_face_shortest_repeat_degrees": 48.3, "k_mesh": [3, 2, 1], "electron_barrier_with_HSE06_edges_eV": 1.04, "ceramic_HSE06_gap_on_its_mesh_eV": 5.48, "barrier_range_over_the_middle_atoms_eV": 1.04, "barrier_definition": "The bulk's HSE06 conduction edge, lined up on the electrostatic potential at the slab's middle atoms, less the slab's r²SCAN+rVV10 Fermi level. The range is the span of those atoms' line-ups. That span is between single sites of a thin, relaxed slab, and isn't the mean's error. In 173 test designs the innermost atoms alone moved the mean by at most about 0.25 eV.", "bulk_HSE06_and_r2SCAN_edges_seconds_on_16_CPUs": 25, "crystals": ["LiTaO₃ is indexed in R3c, with a = 5.116 Å, c = 13.763 Å, as DFT relaxed it. It started from the Crystallography Open Database's entry 2101846, which PET-MAD relaxed first."], "structure_relaxed_by_PET_MAD": {"cell_angstrom": [[-3.565, 9.59, 0.0], [-12.901, -4.795, 0.0], [0.0, 0.0, 31.693]], "elements": ["O", "O", "O", "O", "O", "O", "O", "O", "Li", "Li", "Li", "Li", "Ta", "Ta", "Ta", "Ta", "O", "O", "O", "O", "O", "O", "O", "O", "O", "O", "O", "O", "Li", "Li", "Li", "Li", "Ta", "Ta", "Ta", "Ta", "O", "O", "O", "O", "O", "O", "O", "O", "O", "O", "O", "O", "Li", "Li", "Li", "Li", "Ta", "Ta", "Ta", "Ta", "O", "O", "O", "O", "O", "O", "O", "O", "O", "O", "O", "O", "Li", "Li", "Li", "Li", "Ta", "Ta", "Ta", "Ta", "O", "O", "O", "O", "O", "O", "O", "O", "O", "O", "O", "O", "Li", "Li", "Li", "Li", "Ta", "Ta", "Ta", "Ta", "O", "O", "O", "O", "O", "O", "O", "O", "O", "O", "O", "O", "Li", "Li", "Li", "Li", "Ta", "Ta", "Ta", "Ta", "O", "O", "O", "O", "Sn", "Sn", "Sn", "Sn", "Sn", "Sn", "Sn", "Sn", "Sn", "Sn", "Sn", "Sn", "Sn", "Sn", "Sn", "Sn", "Sn", "Sn", "Sn", "Sn", "Sn", "Sn", "Sn", "Sn", "Sn", "Sn", "Sn", "Sn", "Sn", "Sn", "Sn", "Sn", "Sn", "Sn", "Sn", "Sn", "Sn", "Sn", "Sn", "Sn", "Sn", "Sn", "Sn", "Sn", "Sn", "Sn", "Sn", "Sn", "Sn", "Sn", "Sn", "Sn", "Sn", "Sn", "Sn", "Sn", "Sn", "Sn", "Sn", "Sn", "Sn", "Sn", "Sn", "Sn"], "positions_angstrom": [[-14.288, -0.324, 5.5], [-16.07, 4.471, 5.5], [-6.363, -1.895, 5.5], [-8.145, 2.9, 5.5], [-5.072, 1.772, 6.428], [-6.854, 6.567, 6.428], [-10.917, -2.257, 6.429], [-12.699, 2.538, 6.429], [-4.537, -1.643, 6.149], [-6.32, 3.152, 6.149], [-14.524, 5.474, 6.149], [-12.741, 0.679, 6.149], [-10.691, 6.73, 6.781], [-8.908, 1.935, 6.781], [-0.813, -0.092, 6.781], [-2.596, 4.704, 6.781], [-9.426, 0.166, 6.499], [-11.209, 4.961, 6.499], [-2.361, 0.91, 6.499], [-4.143, 5.705, 6.499], [-8.408, -1.944, 7.792], [-10.19, 2.851, 7.792], [-2.968, 3.173, 7.793], [-4.751, 7.968, 7.793], [-12.737, -3.861, 8.012], [-14.519, 0.934, 8.012], [-7.499, 1.798, 8.012], [-9.281, 6.593, 8.012], [-1.18, 2.362, 8.211], [-2.962, 7.157, 8.211], [-7.583, -0.162, 8.21], [-9.366, 4.633, 8.21], [-3.961, 1.321, 7.727], [-5.744, 6.116, 7.727], [-10.369, -1.19, 7.727], [-12.152, 3.605, 7.727], [-4.291, -0.567, 7.999], [-6.073, 4.228, 7.999], [-11.852, 0.025, 8.0], [-13.634, 4.82, 8.0], [-5.011, 1.967, 9.244], [-6.793, 6.762, 9.244], [-10.742, -2.364, 9.244], [-12.524, 2.431, 9.244], [-9.138, 0.026, 9.415], [-10.92, 4.821, 9.415], [-2.234, 1.204, 9.415], [-4.017, 5.999, 9.415], [-8.635, -3.21, 9.463], [-10.417, 1.586, 9.463], [-2.185, -0.812, 9.463], [-3.967, 3.983, 9.463], [-11.43, -4.249, 9.463], [-13.212, 0.546, 9.463], [-4.98, -1.851, 9.463], [-6.762, 2.944, 9.463], [-13.529, -1.327, 9.662], [-15.312, 3.468, 9.662], [-6.443, -0.639, 9.662], [-8.226, 4.156, 9.662], [-12.72, -3.645, 10.797], [-14.505, 1.147, 10.8], [-7.353, 1.646, 10.802], [-9.129, 6.441, 10.796], [-3.98, -0.83, 10.852], [-5.762, 3.974, 10.836], [-11.782, 0.42, 10.839], [-13.571, 5.219, 10.849], [-5.139, 0.776, 10.72], [-6.969, 5.559, 10.745], [-11.659, -1.565, 10.735], [-13.411, 3.244, 10.725], [-8.071, -0.241, 10.874], [-9.853, 4.554, 10.877], [-1.601, 2.104, 10.878], [-3.383, 6.901, 10.873], [-8.403, -2.144, 11.094], [-10.161, 2.649, 11.095], [-3.08, 3.346, 11.09], [-4.878, 8.123, 11.092], [-9.236, 0.338, 12.338], [-11.022, 5.138, 12.328], [-2.102, 0.901, 12.33], [-3.886, 5.696, 12.337], [-13.53, -1.468, 12.363], [-15.332, 3.35, 12.356], [-6.537, -0.578, 12.353], [-8.319, 4.279, 12.367], [-3.73, 9.536, 12.31], [-1.938, 4.717, 12.297], [-6.622, -2.472, 12.294], [-8.404, 2.37, 12.293], [-6.236, 8.552, 12.528], [-4.461, 3.765, 12.513], [-9.156, -3.357, 12.528], [-10.931, 1.426, 12.518], [-5.156, 1.864, 12.571], [-6.984, 6.692, 12.701], [-10.937, -2.432, 12.682], [-12.704, 2.4, 12.597], [-4.053, -0.514, 13.894], [-5.884, 4.172, 13.853], [-11.727, 0.184, 13.867], [-13.44, 4.941, 13.887], [-8.34, -2.293, 13.739], [-10.154, 2.5, 13.744], [-3.176, 3.452, 13.744], [-4.918, 8.282, 13.736], [-8.523, -0.463, 14.11], [-10.366, 4.321, 14.109], [-2.135, 1.943, 14.121], [-3.878, 6.767, 14.099], [-12.256, -1.583, 13.684], [-14.02, 3.202, 13.628], [-5.635, 0.403, 13.608], [-7.43, 5.184, 13.703], [-13.258, -2.517, 14.937], [-14.945, 2.204, 14.888], [-6.967, 0.565, 14.886], [-8.815, 5.206, 14.944], [-11.233, 6.833, 17.33], [-4.198, 12.16, 17.154], [-4.732, 9.087, 17.314], [-10.583, 9.964, 17.133], [-16.164, 10.309, 17.412], [-9.768, 12.882, 17.411], [-12.114, 3.808, 16.972], [-5.798, 6.287, 16.702], [-8.281, 7.853, 17.437], [-13.842, 8.268, 16.764], [-14.688, 5.388, 17.449], [-7.343, 10.776, 17.0], [-13.275, 11.373, 17.271], [-6.842, 13.813, 17.272], [-12.481, 14.371, 17.142], [-5.868, 16.661, 17.12], [-8.737, 5.118, 20.354], [-14.489, 5.77, 20.329], [-2.249, 7.512, 20.355], [-8.031, 8.149, 20.319], [-13.746, 8.695, 19.812], [-7.297, 11.099, 20.021], [-13.054, 11.714, 20.229], [-6.626, 14.142, 20.227], [-11.426, 6.494, 20.262], [-4.315, 11.886, 20.362], [-4.955, 8.861, 20.255], [-10.748, 9.508, 20.346], [-16.432, 10.05, 20.308], [-9.99, 12.494, 20.303], [-15.738, 13.118, 20.01], [-9.319, 15.519, 19.774], [-11.255, 7.082, 23.259], [-4.083, 12.476, 23.259], [-4.804, 9.48, 23.259], [-10.533, 10.079, 23.259], [-16.262, 10.678, 23.259], [-9.812, 13.076, 23.259], [-11.976, 4.085, 23.259], [-5.526, 6.482, 23.259], [-8.21, 7.532, 23.259], [-13.939, 8.131, 23.259], [-14.66, 5.134, 23.259], [-7.488, 10.528, 23.259], [-13.217, 11.128, 23.259], [-6.767, 13.525, 23.259], [-12.496, 14.125, 23.259], [-6.046, 16.522, 23.259], [-8.751, 5.284, 26.193], [-14.48, 5.883, 26.193], [-2.301, 7.681, 26.193], [-8.03, 8.281, 26.193], [-13.758, 8.88, 26.193], [-7.308, 11.278, 26.193], [-13.037, 11.877, 26.193], [-6.587, 14.275, 26.193], [-11.435, 6.333, 26.193], [-4.263, 11.727, 26.193], [-4.985, 8.73, 26.193], [-10.714, 9.33, 26.193], [-16.442, 9.929, 26.193], [-9.992, 12.327, 26.193], [-15.721, 12.926, 26.193], [-9.271, 15.324, 26.193]]}, "structure_relaxed_by_DFT": {"cell_angstrom": [[-3.565, 9.59, 0.0], [-12.901, -4.795, 0.0], [0.0, 0.0, 31.693]], "elements": ["O", "O", "O", "O", "O", "O", "O", "O", "Li", "Li", "Li", "Li", "Ta", "Ta", "Ta", "Ta", "O", "O", "O", "O", "O", "O", "O", "O", "O", "O", "O", "O", "Li", "Li", "Li", "Li", "Ta", "Ta", "Ta", "Ta", "O", "O", "O", "O", "O", "O", "O", "O", "O", "O", "O", "O", "Li", "Li", "Li", "Li", "Ta", "Ta", "Ta", "Ta", "O", "O", "O", "O", "O", "O", "O", "O", "O", "O", "O", "O", "Li", "Li", "Li", "Li", "Ta", "Ta", "Ta", "Ta", "O", "O", "O", "O", "O", "O", "O", "O", "O", "O", "O", "O", "Li", "Li", "Li", "Li", "Ta", "Ta", "Ta", "Ta", "O", "O", "O", "O", "O", "O", "O", "O", "O", "O", "O", "O", "Li", "Li", "Li", "Li", "Ta", "Ta", "Ta", "Ta", "O", "O", "O", "O", "Sn", "Sn", "Sn", "Sn", "Sn", "Sn", "Sn", "Sn", "Sn", "Sn", "Sn", "Sn", "Sn", "Sn", "Sn", "Sn", "Sn", "Sn", "Sn", "Sn", "Sn", "Sn", "Sn", "Sn", "Sn", "Sn", "Sn", "Sn", "Sn", "Sn", "Sn", "Sn", "Sn", "Sn", "Sn", "Sn", "Sn", "Sn", "Sn", "Sn", "Sn", "Sn", "Sn", "Sn", "Sn", "Sn", "Sn", "Sn", "Sn", "Sn", "Sn", "Sn", "Sn", "Sn", "Sn", "Sn", "Sn", "Sn", "Sn", "Sn", "Sn", "Sn", "Sn", "Sn"], "positions_angstrom": [[-14.288, -0.324, 5.5], [-16.07, 4.471, 5.5], [-6.363, -1.895, 5.5], [-8.145, 2.9, 5.5], [-5.072, 1.772, 6.428], [-6.854, 6.567, 6.428], [-10.917, -2.257, 6.429], [-12.699, 2.538, 6.429], [-4.537, -1.643, 6.149], [-6.32, 3.152, 6.149], [-14.524, 5.474, 6.149], [-12.741, 0.679, 6.149], [-10.691, 6.73, 6.781], [-8.908, 1.935, 6.781], [-0.813, -0.092, 6.781], [-2.596, 4.704, 6.781], [-9.426, 0.166, 6.499], [-11.209, 4.961, 6.499], [-2.361, 0.91, 6.499], [-4.143, 5.705, 6.499], [-8.408, -1.944, 7.792], [-10.19, 2.851, 7.792], [-2.968, 3.173, 7.793], [-4.751, 7.968, 7.793], [-12.737, -3.861, 8.012], [-14.519, 0.934, 8.012], [-7.499, 1.798, 8.012], [-9.281, 6.593, 8.012], [-1.18, 2.362, 8.211], [-2.962, 7.157, 8.211], [-7.583, -0.162, 8.21], [-9.366, 4.633, 8.21], [-3.961, 1.321, 7.727], [-5.744, 6.116, 7.727], [-10.369, -1.19, 7.727], [-12.152, 3.605, 7.727], [-4.291, -0.567, 7.999], [-6.073, 4.228, 7.999], [-11.852, 0.025, 8.0], [-13.634, 4.82, 8.0], [-5.011, 1.967, 9.244], [-6.793, 6.762, 9.244], [-10.742, -2.364, 9.244], [-12.524, 2.431, 9.244], [-9.138, 0.026, 9.415], [-10.92, 4.821, 9.415], [-2.234, 1.204, 9.415], [-4.017, 5.999, 9.415], [-8.635, -3.21, 9.463], [-10.417, 1.586, 9.463], [-2.185, -0.812, 9.463], [-3.967, 3.983, 9.463], [-11.43, -4.249, 9.463], [-13.212, 0.546, 9.463], [-4.98, -1.851, 9.463], [-6.762, 2.944, 9.463], [-13.529, -1.327, 9.662], [-15.312, 3.468, 9.662], [-6.443, -0.639, 9.662], [-8.226, 4.156, 9.662], [-12.721, -3.668, 10.798], [-14.501, 1.131, 10.799], [-7.359, 1.662, 10.8], [-9.14, 6.456, 10.797], [-3.959, -0.823, 10.799], [-5.745, 3.969, 10.806], [-11.772, 0.436, 10.806], [-13.552, 5.228, 10.799], [-5.147, 0.76, 10.753], [-6.937, 5.555, 10.763], [-11.643, -1.542, 10.753], [-13.413, 3.253, 10.76], [-8.071, -0.238, 10.892], [-9.852, 4.554, 10.892], [-1.601, 2.101, 10.895], [-3.379, 6.901, 10.889], [-8.377, -2.144, 11.058], [-10.165, 2.65, 11.067], [-3.08, 3.345, 11.064], [-4.86, 8.136, 11.06], [-9.287, 0.295, 12.303], [-11.069, 5.095, 12.298], [-2.175, 0.902, 12.3], [-3.951, 5.697, 12.3], [-13.509, -1.491, 12.325], [-15.296, 3.294, 12.342], [-6.541, -0.5, 12.332], [-8.323, 4.303, 12.338], [-3.694, 9.508, 12.396], [-1.906, 4.719, 12.398], [-6.604, -2.417, 12.378], [-8.375, 2.376, 12.412], [-6.241, 8.522, 12.49], [-4.452, 3.739, 12.494], [-9.171, -3.335, 12.49], [-10.947, 1.45, 12.498], [-5.039, 1.816, 12.56], [-6.821, 6.602, 12.565], [-10.869, -2.267, 12.549], [-12.649, 2.522, 12.576], [-4.163, -0.789, 13.754], [-5.93, 4.024, 13.789], [-11.868, 0.264, 13.792], [-13.676, 5.071, 13.757], [-8.256, -2.339, 13.696], [-10.034, 2.449, 13.702], [-3.112, 3.574, 13.703], [-4.892, 8.381, 13.695], [-8.525, -0.499, 14.037], [-10.291, 4.289, 13.991], [-2.121, 2.001, 14.036], [-3.884, 6.817, 13.989], [-12.203, -1.57, 13.658], [-13.986, 3.227, 13.673], [-5.598, 0.415, 13.657], [-7.376, 5.2, 13.679], [-13.244, -2.624, 14.772], [-15.005, 2.13, 14.766], [-7.092, 0.601, 14.743], [-8.844, 5.292, 14.803], [-11.418, 6.759, 17.028], [-4.215, 12.186, 17.005], [-4.971, 9.154, 17.037], [-10.693, 10.04, 16.996], [-16.365, 10.344, 17.113], [-9.915, 12.937, 17.113], [-12.257, 3.793, 16.462], [-5.89, 6.356, 16.437], [-8.482, 7.754, 17.127], [-14.041, 8.115, 16.481], [-14.843, 5.235, 17.127], [-7.61, 10.619, 16.463], [-13.464, 11.224, 16.994], [-6.945, 13.579, 16.992], [-12.696, 14.216, 16.982], [-6.192, 16.473, 16.967], [-8.816, 4.787, 20.031], [-14.83, 5.502, 20.014], [-2.358, 7.174, 20.036], [-8.398, 7.918, 20.018], [-13.847, 8.344, 19.514], [-7.406, 10.748, 19.494], [-13.414, 11.494, 19.934], [-6.962, 13.898, 19.932], [-11.366, 6.568, 19.97], [-4.48, 12.076, 20.042], [-4.902, 8.96, 19.972], [-10.932, 9.695, 20.05], [-16.32, 10.147, 20.005], [-9.879, 12.582, 19.993], [-15.906, 13.302, 19.498], [-9.461, 15.733, 19.481], [-11.389, 7.02, 22.961], [-4.217, 12.415, 22.961], [-4.938, 9.418, 22.961], [-10.667, 10.017, 22.961], [-16.396, 10.616, 22.961], [-9.946, 13.014, 22.961], [-12.11, 4.023, 22.961], [-5.66, 6.421, 22.961], [-8.344, 7.47, 22.961], [-14.073, 8.069, 22.961], [-14.794, 5.072, 22.961], [-7.623, 10.467, 22.961], [-13.352, 11.066, 22.961], [-6.901, 13.464, 22.961], [-12.63, 14.063, 22.961], [-6.18, 16.46, 22.961], [-8.885, 5.222, 25.894], [-14.614, 5.821, 25.894], [-2.435, 7.62, 25.894], [-8.164, 8.219, 25.894], [-13.893, 8.818, 25.894], [-7.442, 11.216, 25.894], [-13.171, 11.815, 25.894], [-6.721, 14.213, 25.894], [-11.569, 6.271, 25.894], [-4.397, 11.665, 25.894], [-5.119, 8.668, 25.894], [-10.848, 9.268, 25.894], [-16.577, 9.867, 25.894], [-10.126, 12.265, 25.894], [-15.855, 12.864, 25.894], [-9.405, 15.262, 25.894]]}, "run_times": ["search of a film's placings with PET-MAD (184 atoms): 169 s on 16 vCPUs (Intel Xeon).", "r²SCAN+rVV10 relaxation of a slab, 5 runs (64 to 184 atoms): 101 to 2,329 s each on 16 vCPUs (AMD EPYC, Intel Xeon).", "r²SCAN+rVV10 levels of a slab (184 atoms): 198 s on 16 vCPUs (AMD EPYC)."]}